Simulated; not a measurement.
{"formula": "CrFe5Ir6", "space_group": "Immm", "property": "altermagnetism and spin splitting", "method": {"name": "r²SCAN", "program": "dft", "known_error": "Its classing of a given order agreed with a second analysis for all 137 antiferromagnets in our tests, so it is as sure as the calculated order and structure."}, "notes": ["The values leave out spin–orbit coupling.", "The remaining notes are on the crystal's structure and ground state.", "r²SCAN puts the magnetic metals Cr, Fe and Co too low in energy beside many of their compounds, so one that has been made can seem unstable, most of all where that element is among its competing phases.", "r²SCAN can give a metal moments that are too large, or that the real one lacks, and can choose the wrong order."], "caution": "The crystal's structure or ground state is in some doubt; see the notes after the results.", "values": {"is_altermagnet": false, "largest_spin_moment_within_a_sphere_μB": 3.27}, "structure": {"cell": {"a": 3.953, "b": 6.877, "c": 11.83}, "sites": [["Cr", "2a", 0, 0, 0], ["Fe", "2d", 0.5, 0, 0.5], ["Fe", "4i", 0, 0, 0.33], ["Fe", "4j", 0.5, 0, 0.1618], ["Ir", "4h", 0, 0.2462, 0.5], ["Ir", "8l", 0, 0.253, 0.167]], "relaxed_in": "r²SCAN", "starting_structure": "a calculated one from the Alexandria database"}, "ground_state": {"method": "r²SCAN", "program": "dft", "energy_above_hull_meV_per_atom": 28, "magnetic_order": "antiferromagnetic"}, "notes_on_the_results": {"notes": ["In the calculated order, spins are opposed in half of the Cr–Fe3 pairs at 2.75 Å and in half of the Fe2–Fe3 pairs at 2.80 Å. An element's sites are numbered as they come in the structure. The real crystal's pattern can be another.", "It isn't an altermagnet, since a translation takes one spin's atoms to the other's, which makes the two spins' bands the same at every k-point. None of the orders that were searched is one.", "The remaining notes are on the crystal's structure and ground state.", "In its magnetic order, a distortion shifts atoms by up to 0.06 Å, which is averaged out in the structure that is given."]}}